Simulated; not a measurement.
{"film": "amorphous Ga–Zn oxide (Ga:Zn = 5:1)", "defect": "an oxygen vacancy", "method": "Plane-wave PAW DFT in VASP 6.6.1, with the potentials In_d, Ga_d_GW, Zn, O and H, at 450 eV, in a periodic amorphous cell of about 72 metal atoms, made self-consistent at the one k-point (¼, ¼, ¼). Each run begins with a rough one in PBEsol, which in a charged cell gives a BRMIX warning, as it starts from neutral atoms. Every run is a single point at a structure that r²SCAN relaxed in our DFT code, in a cell that a learned potential had quenched. A defect's structure is a minimum from a search about one site. It needn't be the lowest there, nor its charge the stable one. The cell has one defect for about 100 O, and a uniform background cancels any charge. Its O are matched to the perfect film's by the least movement, which also names any vacant site, and a distance from the defect is from the nearest of that site and its H. r²SCAN and LAK are meta-GGAs, and HSE06 is a screened hybrid. A quadrupole coupling, as NMR sees it, is C_Q = eQV_zz/h, where V_zz is the largest principal value in size of the electric field gradient at the nucleus, with the atoms at rest and no spin. η is that tensor's asymmetry, from 0 to 1, and near 1 the sign of C_Q means little. Q is 2.85783 for ²H, −25.58 for ¹⁷O, 772 for ¹¹⁵In, 107 for ⁷¹Ga and 122 for ⁶⁷Zn, in mb (Pyykkö, Mol. Phys. 116, 1328, 2018), the last good to 8%. The cores are frozen, so their polarisation is left out. The atoms described are any H, any hydroxyl's O, the nearest metal to any H on metal and, where electrons are trapped, the nearby metal or pair of metals whose spheres gain most s electrons in r²SCAN. Beside an H, those must also match the metals that hold the electrons in our DFT code. If that leaves no O or no metal, the most changed one is added, which is that within 4 Å whose 1s level the defect moves most, up or down. In, Ga and Zn count as bonded to O within 2.65, 2.35 and 2.5 Å, and to H within 2.45, 2.2 and 2.25, and H to O within 1.3.", "film's_making": "The film is modelled by 8 cubic, periodic and stoichiometric cells of 174 atoms, with no surface and no hydrogen of their own. A learned potential cooled each from a melt, at 10 K/ps from 1,900 to 700 K, at no pressure. r²SCAN relaxed the cells to zero pressure, though a cube keeps a shear stress of about 1 GPa, and aged them: it put a vacancy (neutral, and +2) or a proton at each O, or a hydride beside each metal atom, relaxed, undid that and relaxed again, and kept any form that was over 0.04 eV lower with no O–O or metal–metal bond. A wider search can still find lower ones. A sputtered or ALD film isn't made so, and its structure may differ.", "known_errors": "Against PySCF's r²SCAN with all electrons in 11 small molecules, the gradients at In, Ga and Zn were on average 10 to 12% too small with the usual potentials, and 2 to 4% with semicore ones, which free the next s and p shells. With either they were about 4% too small at O, and 3% too large at H. In four cells of amorphous InGaZnO₄, semicore potentials raised In's by 10%, Ga's by 9% and Zn's by 4%. No value here is corrected for that. In five defects' cells with the usual potentials, a cutoff of 600 eV or four k-points moved an element's in r²SCAN by under 1% on average. No larger cell was tried, and no second code has repeated a film.", "lab_check": "Against seven measured couplings of Zn, Ga and O in crystalline oxides and hydroxides, r²SCAN's median miss was 20%, which misses our bar of 15%, LAK's 20% and HSE06's 18%. r²SCAN's were 20 to 26% too small at three Ga, 43% at the one Zn, and up to 17% too large at three O. With semicore potentials, which we tried afterwards, its median miss was 18%. We found none at In or H, or in a film.", "series": "Quadrupole couplings: oxygen vacancies in amorphous Ga–Zn oxide (Ga:Zn = 5:1)", "cell": {"name": "cell 1, site 122", "atoms_with_no_defect": "Ga60 Zn12 O102", "side_Å": 12.77, "film's_density_g/cm³": 5.2}, "charge": "+2", "metals_about_the_vacant_site_in_the_perfect_film": "Ga2Zn2", "atoms_within_4_Å_of_the_defect_or_described_below,_by_their_numbers_in_this_cell,_xyz_in_Å": "the vacant site: 0.00 0.00 0.00; O 111: -0.99 -0.45 1.44; Ga 0: 0.71 -1.15 1.78; Ga 26: -2.19 0.10 -1.05; Zn 61: 0.80 0.02 -2.41; O 158: 2.32 -0.53 1.06; O 134: 1.64 1.53 -1.35; Zn 64: 0.89 2.52 0.29; O 141: -1.17 -0.48 -2.44; O 90: -2.10 1.85 -1.12; O 97: 1.76 -1.58 -1.89; Ga 14: -1.45 1.16 2.41; O 77: -0.30 2.44 1.85; O 143: -3.05 -1.25 -0.27; Ga 39: -2.57 -1.53 1.49; Zn 71: 3.33 1.13 -0.38; O 138: 1.10 -0.24 3.39; O 102: 2.56 2.14 1.45; O 160: 0.52 -3.64 0.29; O 130: -0.12 3.66 -0.84; Ga 7: 2.64 0.68 2.65; O 84: -3.10 1.54 1.70; Ga 22: 1.36 -3.35 -1.42; O 116: 0.92 -2.73 2.70", "about_this_form": ["The film doesn't go back once this defect is undone, so its changes include a lasting rearrangement."], "nuclei": [{"nucleus": "¹⁷O of atom 111", "is": "the most changed O within 4 Å", "neighbours_(and_how_many_O_each_metal_has)": "Ga at 1.87 Å (4 O), Ga at 1.91 Å (4 O), Ga at 1.93 Å (4 O)", "from_the_defect_Å": 1.81, "in_the_perfect_film": "Ga at 1.82 Å (4 O), Ga at 1.84 Å (4 O), Ga at 1.98 Å (5 O)", "moved_from_there_Å": 0.85, "in_the_perfect_film_in_r²SCAN": {"C_Q_MHz": 4.85, "η": 0.25}, "C_Q_MHz": {"r²SCAN": 4.1, "LAK": 3.82, "HSE06": 4.27}, "η": {"r²SCAN": 0.76, "LAK": 0.8, "HSE06": 0.74}}, {"nucleus": "⁷¹Ga of atom 26", "is": "the most changed metal within 4 Å", "neighbours": "O at 1.75, 1.78 and 1.82 Å; nearest metal Ga at 3.01 Å", "from_the_defect_Å": 2.43, "in_the_perfect_film": "O at 1.81, 1.86, 1.87 and 1.87 Å; nearest metal Zn at 2.97 Å", "moved_from_there_Å": 0.55, "in_the_perfect_film_in_r²SCAN": {"C_Q_MHz": -11.0, "η": 0.9}, "C_Q_MHz": {"r²SCAN": 59.1, "LAK": 59.4, "HSE06": 61.6}, "η": {"r²SCAN": 0.49, "LAK": 0.49, "HSE06": 0.51}}], "other_atoms_within_4_Å": {"columns": "the atom (and its neighbours), its distance from the defect in Å, C_Q in MHz in the perfect film in r²SCAN, the same here in r²SCAN, LAK and HSE06, and η here in r²SCAN", "rows": ["Ga 0 (4 O, was 5 O) 2.23 -24.3 19.1 19.3 20.0 0.15", "Zn 61 (4 O, was 5 O) 2.54 16.9 16.7 17.1 16.9 0.93", "O 158 (Ga3Zn) 2.61 3.26 4.51 4.34 4.60 0.93", "O 134 (GaZn3) 2.62 2.82 2.40 2.32 2.46 0.58", "Zn 64 (4 O, was 5 O) 2.69 21.2 40.6 41.3 40.6 0.24", "O 141 (Ga3Zn) 2.75 1.82 1.27 1.23 -1.38 0.97", "O 90 (Ga2Zn) 3.01 5.43 -5.43 -5.16 -5.61 0.75", "O 97 (Ga2Zn) 3.02 5.25 5.38 5.04 5.56 0.18", "Ga 14 (4 O) 3.04 17.1 14.6 14.8 15.3 0.95", "O 77 (Ga2Zn) 3.08 5.45 5.52 5.20 5.70 0.24", "O 143 (Ga3) 3.31 5.62 5.83 5.44 6.04 0.70", "Ga 39 (4 O) 3.34 7.5 15.2 15.3 16.0 0.66", "Zn 71 (5 O) 3.54 15.7 21.1 21.5 21.4 0.15", "O 138 (Ga4) 3.57 -2.69 -2.30 -2.26 2.38 0.98", "O 102 (Ga2Zn2) 3.64 3.47 3.68 3.46 3.85 0.07", "O 160 (Ga3) 3.69 -5.33 -4.43 -4.16 -4.63 0.89", "O 130 (Ga2Zn) 3.76 4.41 5.34 5.08 5.47 0.27", "Ga 7 (5 O) 3.81 11.3 -11.0 -11.1 -11.4 0.80", "O 84 (Ga2Zn) 3.86 5.09 4.89 4.52 5.08 0.93", "Ga 22 (5 O) 3.88 10.9 4.6 4.5 4.7 0.75", "O 116 (Ga3) 3.95 5.41 4.97 4.73 5.08 0.22"]}, "run_times": ["r²SCAN ground state, with core levels and field gradients, in VASP, 2 runs (173 to 174 atoms): 551 to 661 s each on 16 vCPUs (AMD EPYC, Intel Xeon).", "LAK ground state, with core levels and field gradients, in VASP (173 atoms): 499 s on 16 vCPUs (AMD EPYC).", "HSE06 ground state, with core levels and field gradients, in VASP (173 atoms): 3,534 s on 16 vCPUs (Intel Xeon)."]}